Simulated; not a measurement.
{"material": "amorphous InGaZnO₄", "defect": "C in place of Ga", "method": "These results are calculated by density functional theory, in the hybrid HSE06 unless a key names another functional. The film is modelled by 6 periodic cells, with no surface, which were chosen from 8 for a low energy and a wide gap. First the learned potential PET-MAD-S 1.6 quenched them from the melt at about 60 K/ps, with springs to keep hot anions from pairing. r²SCAN then aged each by keeping whichever of over 100 local disturbances lowered it, and r²SCAN+rVV10 relaxed it to zero stress. Plain r²SCAN then relaxed its atoms once more. Each site is a random Ga atom of a cell. The film only relaxes about the defect, and isn't melted or annealed with it, so an impurity that was there during growth may be bonded otherwise. Our plane-wave PAW DFT code relaxed each charge at fixed volume and spin, first in r²SCAN (500 eV) from distorted starts and from the neighbouring charges' structures, and then in HSE06 (450 eV) from the best of those, at the k-point (¼, ¼, ¼), with Γ too for the band edges. Spin–orbit coupling and zero-point motion are left out. Charged cells have Kumagai and Oba's correction, and vertical levels that of Gake et al., both in our own code, with the film's dielectric constants from perturbation theory in r²SCAN, at Γ in one to three of its cells. A carrier that is trapped away from the defect gets a point charge of its own, even in a neutral cell. With a distant carrier the correction is rough, and can be off by more than the error stated below.", "known_error": "In our tests, mostly on vacancies, H and main-group guests in oxides and nitrides, a site's thermodynamic level in HSE06 moved by 0.05 eV in VASP at the same structures (root mean square), by 0.2 in a cell four times as large, and by 0.2 with 60% more starts, which moved a mean of six sites by 0.1. Most hardly moved, and a few by 1 eV or more. Those starts moved HSE06's vertical levels by 0.4 eV, and formation energies in both HSE06 and r²SCAN by 0.2, apart from two sites in Si₃N₄. Where we compared them, HSE06's gaps of such cells lay from about 1.5 eV under measured ones (SiO₂ and AlN) to about 1 over (Nb₂O₅), so whether a level near an edge is in a real film's gap isn't settled.", "check_against_measurements": "In HSE06, eleven vertical levels in amorphous oxides were 0.9 eV from measured absorption, photoemission and detrapping energies (root mean square), which misses our bar of 0.6, though an absorption also has the attraction that these leave out. The error in a change was 1.2 eV, against 2.1 for predicting none. HSE06's thermodynamic levels in two silicate glasses failed against redox potentials in melts: under 80% of pairs were in order, and changes were worse than predicting none. A melt compensates each charge and these cells don't, and the errors follow the defect's charge, by about 1 eV for each unit.", "definitions": "A level is the Fermi level at which two relaxed charges are equal in energy, whatever barrier lies between them. A vertical level keeps the atoms of its first charge, and has no attraction between electron and hole. Each method's edges are its own highest filled and lowest empty levels of the same cell with nothing added. They can be tail states, and they and the film's own traps can lie on the miscoordinated atoms that a fast quench leaves. U is the level at which a charge gains an electron less that at which it loses one. It is given only at sites where every carrier is on or beside the defect, and the spin on the C changes in both steps with no bond between anions made or broken, so its mean needn't be the difference of the mean levels. A carrier counts as spread if under about half of it lies in a sphere of 15 atoms' volume. So small a cell can't hold a shallow, hydrogen-like state. A state with no unpaired electron is spin-restricted. Each method has its own state of each charge, which is the lowest that it found, except that one with a spread carrier has to be 0.7 eV lower to count, and one with a carrier trapped elsewhere 0.5 eV. Charges that weren't tried can be lower, as the film itself can trap further carriers. A bond is any contact within 0.45 Å of the covalent radii's sum that no third atom bridges at over 80°. But two cations, or two anions, that have two N or O neighbours in common count as bonded only if they share a filled orbital near the gap. Formation energies have the Fermi level at the method's own valence edge, and exchange atoms with graphite and α-Ga. They leave out what the glass itself gained, where undoing the defect shows a gain. If the C held all the change, its formal valence would be the charge plus 3. An atom's spin or share is that in its Voronoi cell. Where a state lists contacts between the film's cations, two that have an N or O neighbour in common appear only if they share a filled orbital near the gap. A real bond can be missing from that list.", "charges_tried": ["+1", "0", "−1"], "site": "4 of 6", "place_angstrom": [5.69, 5.49, 4.15], "bonds_of_the_Ga_that_was_there_in_r2scan": "O at 1.85, O at 1.88, O at 1.88, O at 1.99, O at 2.02 Å", "the_host_cells_atoms_by_number_of_bonds_in_r2scan": {"Ga": {"4": 9, "5": 5, "6": 1}, "In": {"5": 5, "6": 10}, "O": {"3": 24, "4": 36}, "Zn": {"4": 11, "5": 4}}, "structure_before_relaxing_made_from_the_r2scan_host": {"lattice_angstrom": [[10.903, -0.011, -0.027], [-0.012, 10.698, -0.102], [-0.027, -0.1, 10.955]], "positions_angstrom": {"Ga1": [9.83, 1.01, 4.79], "Ga2": [9.52, 4.23, 11.1], "Ga3": [4.11, -0.54, 3.29], "Ga4": [3.78, 9.61, 0.17], "Ga5": [2.34, 6.7, 9.95], "Ga6": [9.78, 8.36, 5.24], "Ga7": [8.16, 7.44, -0.08], "Ga8": [10.02, 4.22, 5.88], "Ga9": [1.46, 1.82, 6.13], "Ga10": [1.55, 4.39, 7.52], "Ga11": [-0.01, 6.71, 0.47], "Ga12": [7.14, 2.9, 5.71], "Ga13": [5.01, 8.21, 5.47], "Ga14": [5.27, 1.11, 8.09], "In15": [8.59, 1.51, 8.51], "In16": [2.72, 9.09, 8.07], "In17": [6.26, 4.55, 12.26], "In18": [7.21, 10.22, 10.59], "In19": [3.75, 6.66, 1.92], "In20": [1.58, 0.93, 1.96], "In21": [7.14, 10.53, 5.3], "In22": [9.68, 1.56, 0.81], "In23": [7.26, 4.57, 8.95], "In24": [11.16, 9.44, 10.3], "In25": [0.88, 8.36, 2.6], "In26": [9.12, 5.59, 3.28], "In27": [4.13, 5.8, 7.1], "In28": [4.2, 4.17, -1.23], "In29": [3.87, 2.98, 3.33], "O30": [9.85, 7.59, 10.16], "O31": [3.21, 2.49, 10.66], "O32": [10.76, 5.06, 7.33], "O33": [8.02, 0.63, 1.49], "O34": [9.54, 3.87, 1.92], "O35": [7.96, 1.67, 4.49], "O36": [6.08, 3.6, 10.45], "O37": [9.01, 0.54, 6.68], "O38": [3.69, 0.23, 8.37], "O39": [5.23, 7.38, 3.78], "O40": [9.3, 10.7, 9.89], "O41": [10.69, 9.85, 1.39], "O42": [1.63, 2.57, 7.81], "O43": [3.7, 7.79, 6.78], "O44": [4.45, 4.93, 2.85], "O45": [3.91, 9.66, 4.97], "O46": [2.21, 10.51, 0.02], "O47": [7.72, 8.63, 1.25], "O48": [5.56, 3.63, 4.93], "O49": [2.52, 4.99, 6.0], "O50": [9.61, 8.48, 7.1], "O51": [2.04, 9.99, 3.12], "O52": [8.32, 4.37, 5.25], "O53": [5.74, 2.71, 2.07], "O54": [2.07, 6.73, 3.03], "O55": [0.3, 5.04, -0.19], "O56": [-0.04, 4.95, 4.36], "O57": [3.71, 8.11, 9.82], "O58": [3.05, 5.4, 11.16], "O59": [10.59, 1.43, 3.07], "O60": [8.25, 6.23, 7.98], "O61": [0.65, 8.06, 4.85], "O62": [8.11, 5.48, 10.88], "O63": [6.79, 0.59, 8.94], "O64": [1.24, 7.59, 8.7], "O65": [5.65, 6.68, 0.85], "O66": [0.68, 2.01, 0.3], "O67": [3.73, 1.06, 2.41], "O68": [1.96, 3.17, 2.44], "O69": [5.79, 6.15, 5.9], "O70": [6.55, 8.85, 6.33], "O71": [7.79, 3.18, 7.49], "O72": [5.41, 5.67, 8.77], "O73": [10.7, 2.55, 5.58], "O74": [2.7, 5.26, 8.66], "O75": [1.02, 10.36, 8.58], "O76": [4.71, 2.93, 8.02], "O77": [8.9, 2.84, 10.13], "O78": [7.13, 5.43, 2.98], "O79": [0.73, 0.15, 5.84], "O80": [7.06, 8.27, 9.62], "O81": [9.15, 9.87, 4.26], "O82": [2.93, 2.13, 5.09], "O83": [6.08, 10.27, 3.39], "O84": [8.66, 7.05, 4.75], "O85": [10.09, 7.01, 2.05], "O86": [5.94, 1.32, 6.31], "O87": [4.17, 8.82, 1.79], "O88": [1.47, 7.77, 0.44], "O89": [5.23, 10.69, 0.02], "Zn90": [7.69, 8.19, 7.76], "Zn91": [10.29, 6.86, 8.16], "Zn92": [1.55, 6.1, 4.72], "Zn93": [0.2, 3.35, 3.21], "Zn94": [1.78, 3.77, 0.58], "Zn95": [10.51, 10.23, 7.29], "Zn96": [5.43, 7.18, 9.97], "Zn97": [4.33, 2.7, 6.2], "Zn98": [8.96, 9.74, 2.29], "Zn99": [1.98, 9.57, 5.04], "Zn100": [7.74, 6.07, 6.13], "Zn101": [6.83, 1.35, 2.84], "Zn102": [2.18, 1.23, 9.48], "Zn103": [4.72, 1.74, 0.7], "Zn104": [6.16, 8.3, 2.34], "C105": [5.69, 5.49, 4.15]}}, "gap_in_hse06_ev": 2.78, "gap_in_r2scan_ev": 1.63, "levels": [{"charges": "+1/0", "above_valence_edge_in_hse06_ev": 3.43, "below_conduction_edge_in_hse06_ev": -0.64, "above_valence_edge_in_r2scan_ev": 2.44, "notes_on_hse06": ["Here it lies above the conduction edge, so charge 0 is at best metastable.", "Here a carrier lies mainly on the film's atoms beyond the defect's first neighbours at charge 0, in a trap that the film has anyway or that the defect made."]}, {"charges": "0/−1", "above_valence_edge_in_hse06_ev": 3.01, "below_conduction_edge_in_hse06_ev": -0.23, "above_valence_edge_in_r2scan_ev": 2.19, "notes_on_hse06": ["Here it lies above the conduction edge, so charge −1 is at best metastable.", "Here a carrier lies mainly on the film's atoms beyond the defect's first neighbours at charge 0 and −1, in a trap that the film has anyway or that the defect made."]}, {"charges": "+1/−1", "above_valence_edge_in_hse06_ev": 3.22, "below_conduction_edge_in_hse06_ev": -0.43, "above_valence_edge_in_r2scan_ev": 2.31, "notes_on_hse06": ["Here it lies above the conduction edge, so charge −1 is at best metastable.", "Here a carrier lies mainly on the film's atoms beyond the defect's first neighbours at charge −1, in a trap that the film has anyway or that the defect made."]}], "states_in_hse06": [{"charge": "+1", "unpaired_electrons": 0, "lowest_of_the_charges_tried_at_fermi_levels": "throughout the gap", "formation_energy_in_r2scan_ev": 0.8, "correction_included_in_hse06_ev": 0.01, "bonds_of_the_added_C": "O at 1.26, O at 1.27, O at 1.31 Å", "unpaired_electrons_tried_in_either_method": [0], "starts": {"HSE06": 1, "r²SCAN": 8}, "largest_force_ev_per_angstrom": 0.026, "relaxed_positions_of_atoms_that_moved_over_0.15_angstrom": {"Ga2": [9.57, 4.13, 10.72], "Ga3": [4.24, -0.67, 3.27], "Ga7": [8.21, 7.47, -0.24], "Ga11": [-0.05, 6.72, 0.31], "Ga12": [7.25, 3.08, 5.44], "Ga13": [4.93, 9.17, 6.13], "Ga14": [5.14, 0.81, 8.45], "In15": [8.44, 1.56, 8.49], "In16": [2.52, 8.98, 8.34], "In17": [6.76, 4.31, 12.03], "In22": [9.67, 1.56, 1.17], "In23": [7.37, 4.58, 8.62], "In24": [10.97, 9.64, 10.44], "In27": [4.07, 5.98, 7.03], "In28": [4.34, 4.03, -1.36], "In29": [4.01, 2.95, 3.46], "O30": [9.88, 7.7, 10.02], "O33": [7.91, 0.59, 1.65], "O34": [8.96, 3.58, 1.35], "O36": [6.27, 3.57, 10.2], "O38": [3.48, 0.07, 8.58], "O39": [5.33, 7.17, 3.78], "O40": [9.21, 10.95, 10.09], "O41": [10.55, 9.84, 1.49], "O43": [3.93, 8.02, 7.13], "O44": [4.45, 5.17, 3.51], "O45": [3.71, 9.44, 4.84], "O48": [5.57, 2.77, 4.83], "O49": [2.45, 5.18, 6.03], "O52": [8.34, 4.53, 5.12], "O53": [5.68, 2.84, 2.0], "O57": [3.7, 7.99, 9.94], "O59": [10.7, 1.55, 3.13], "O60": [8.16, 6.24, 7.59], "O62": [8.24, 5.55, 10.61], "O64": [1.32, 7.31, 8.6], "O65": [5.62, 6.39, 0.74], "O68": [2.18, 3.22, 2.5], "O69": [5.54, 5.69, 5.42], "O70": [6.7, 8.6, 6.16], "O71": [7.39, 3.0, 7.24], "O72": [5.45, 5.62, 8.54], "O74": [2.83, 5.15, 8.66], "O75": [0.84, 10.28, 8.67], "O76": [4.63, 2.54, 8.05], "O77": [9.11, 3.34, 9.2], "O78": [7.28, 5.57, 2.65], "O83": [6.05, 10.39, 3.61], "O84": [8.63, 7.17, 4.46], "O86": [5.46, 0.26, 6.61], "Zn93": [0.65, 3.27, 3.63], "Zn97": [4.45, 2.05, 6.23], "Zn98": [8.81, 9.66, 2.37], "Zn99": [1.82, 9.68, 4.9], "Zn100": [7.47, 6.37, 5.74], "Zn101": [6.67, 1.4, 2.94], "Zn104": [6.6, 7.35, 2.22], "C105": [5.12, 6.0, 4.22]}}, {"charge": "0", "unpaired_electrons": 1, "carriers": "some trapped elsewhere in the film", "formation_energy_in_r2scan_ev": 3.24, "bonds_of_the_added_C": "O at 1.26, O at 1.27, O at 1.31 Å", "shortest_new_or_shortened_unbridged_contacts_between_the_films_cations": ["In16–Zn99 at 3.03 Å"], "atoms_with_most_spin": [{"atom": "In16", "spin": 0.3, "from_the_added_atom_angstrom": 5.6, "bonds": "O at 2.10, O at 2.11, O at 2.15, O at 2.23, Zn at 3.03 Å"}, {"atom": "Zn99", "spin": 0.14, "from_the_added_atom_angstrom": 5.0, "bonds": "O at 1.94, O at 1.97, O at 1.98, O at 2.04, In at 3.03 Å"}], "unpaired_electrons_tried_in_either_method": [1], "starts": {"HSE06": 3, "r²SCAN": 17}, "largest_force_ev_per_angstrom": 0.014, "relaxed_positions_of_atoms_that_moved_over_0.15_angstrom": {"Ga2": [9.58, 4.09, 10.72], "Ga3": [4.19, -0.7, 3.24], "Ga7": [8.21, 7.43, -0.24], "Ga9": [1.39, 1.85, 6.28], "Ga12": [7.23, 3.08, 5.47], "Ga13": [4.97, 9.07, 6.08], "Ga14": [5.1, 0.69, 8.51], "In15": [8.4, 1.53, 8.52], "In16": [2.44, 9.03, 7.99], "In17": [6.77, 4.27, 12.03], "In18": [7.21, 10.19, 10.76], "In19": [3.79, 6.66, 1.76], "In20": [1.69, 0.98, 2.05], "In22": [9.68, 1.51, 1.17], "In23": [7.38, 4.57, 8.64], "In24": [11.03, 9.57, 10.47], "In27": [4.09, 5.93, 7.02], "In28": [4.34, 3.98, -1.37], "In29": [4.01, 2.96, 3.52], "O30": [9.88, 7.67, 10.03], "O33": [7.93, 0.55, 1.7], "O34": [8.93, 3.51, 1.32], "O36": [6.27, 3.51, 10.21], "O38": [3.57, -0.16, 9.02], "O39": [5.37, 7.16, 3.74], "O40": [9.21, 10.93, 10.12], "O41": [10.56, 9.85, 1.51], "O42": [1.54, 2.63, 7.91], "O43": [4.12, 7.94, 7.22], "O44": [4.45, 5.19, 3.49], "O45": [3.74, 9.25, 4.79], "O46": [2.14, 10.5, 0.2], "O48": [5.53, 2.8, 4.92], "O49": [2.44, 5.17, 6.02], "O52": [8.33, 4.54, 5.17], "O57": [3.73, 7.94, 9.94], "O59": [10.68, 1.57, 3.15], "O60": [8.16, 6.24, 7.61], "O62": [8.24, 5.51, 10.61], "O63": [6.79, 0.39, 9.02], "O64": [1.31, 7.35, 8.6], "O65": [5.64, 6.36, 0.73], "O66": [0.65, 2.07, 0.46], "O67": [3.8, 1.03, 2.55], "O68": [2.17, 3.25, 2.55], "O69": [5.55, 5.7, 5.38], "O70": [6.77, 8.6, 6.14], "O71": [7.33, 2.97, 7.27], "O72": [5.45, 5.54, 8.54], "O74": [2.84, 5.15, 8.65], "O75": [0.83, 10.38, 8.73], "O76": [4.54, 2.4, 8.11], "O77": [9.12, 3.32, 9.18], "O78": [7.31, 5.53, 2.65], "O79": [0.57, 0.25, 5.85], "O82": [2.82, 2.13, 5.2], "O83": [6.0, 10.41, 3.65], "O84": [8.64, 7.18, 4.48], "O86": [5.37, 0.18, 6.65], "Zn93": [0.63, 3.28, 3.66], "Zn96": [5.43, 7.03, 9.86], "Zn97": [4.43, 1.99, 6.27], "Zn98": [8.82, 9.62, 2.39], "Zn100": [7.46, 6.39, 5.77], "Zn101": [6.67, 1.37, 2.94], "Zn102": [2.06, 1.19, 9.71], "Zn104": [6.62, 7.3, 2.2], "C105": [5.14, 6.0, 4.18]}}, {"charge": "−1", "unpaired_electrons": 0, "carriers": "some trapped elsewhere in the film", "formation_energy_in_r2scan_ev": 5.43, "correction_included_in_hse06_ev": 0.27, "bonds_of_the_added_C": "O at 1.26, O at 1.27, O at 1.31 Å", "shortest_new_or_shortened_unbridged_contacts_between_the_films_cations": ["In16–Zn99 at 2.63 Å"], "trapped_pairs": [{"what": "a pair of electrons", "mainly_on": [{"atom": "In16", "share": 0.27, "from_the_added_atom_angstrom": 5.5, "bonds": "O at 2.16, O at 2.16, O at 2.27, O at 2.32, Zn at 2.63 Å"}, {"atom": "Zn99", "share": 0.17, "from_the_added_atom_angstrom": 4.9, "bonds": "O at 2.00, O at 2.02, O at 2.09, O at 2.12, In at 2.63 Å"}]}], "unpaired_electrons_tried_in_either_method": [0, 2], "starts": {"HSE06": 1, "r²SCAN": 27}, "largest_force_ev_per_angstrom": 0.007, "relaxed_positions_of_atoms_that_moved_over_0.15_angstrom": {"Ga2": [9.57, 4.06, 10.68], "Ga3": [4.2, -0.73, 3.27], "Ga4": [3.77, 9.61, 0.0], "Ga7": [8.25, 7.4, -0.24], "Ga8": [9.99, 4.39, 5.88], "Ga9": [1.35, 1.84, 6.28], "Ga12": [7.22, 3.09, 5.49], "Ga13": [4.96, 9.02, 6.11], "Ga14": [5.03, 0.62, 8.54], "In15": [8.32, 1.52, 8.56], "In16": [2.36, 9.16, 7.76], "In17": [6.78, 4.22, 12.01], "In18": [7.2, 10.16, 10.79], "In19": [3.8, 6.69, 1.69], "In20": [1.69, 0.96, 2.11], "In22": [9.69, 1.46, 1.14], "In23": [7.38, 4.56, 8.63], "In24": [11.08, 9.5, 10.48], "In27": [4.08, 5.97, 7.03], "In28": [4.32, 3.95, -1.38], "In29": [4.0, 2.96, 3.54], "O33": [7.94, 0.51, 1.73], "O34": [8.9, 3.43, 1.23], "O36": [6.27, 3.46, 10.19], "O37": [8.83, 0.51, 6.82], "O38": [3.57, -0.29, 9.16], "O39": [5.43, 7.12, 3.71], "O40": [9.16, 10.92, 10.14], "O41": [10.57, 9.85, 1.52], "O42": [1.5, 2.66, 7.89], "O43": [4.25, 7.94, 7.38], "O44": [4.45, 5.18, 3.48], "O45": [3.81, 9.06, 4.74], "O46": [2.13, 10.47, 0.29], "O47": [7.76, 8.46, 1.21], "O48": [5.52, 2.79, 4.95], "O49": [2.45, 5.2, 6.01], "O51": [1.97, 10.04, 3.27], "O52": [8.31, 4.55, 5.2], "O54": [2.18, 6.72, 2.91], "O57": [3.81, 7.84, 10.12], "O59": [10.66, 1.59, 3.13], "O60": [8.13, 6.24, 7.6], "O61": [0.58, 8.02, 4.69], "O62": [8.25, 5.48, 10.59], "O63": [6.73, 0.35, 9.05], "O64": [1.36, 7.46, 8.63], "O65": [5.67, 6.28, 0.72], "O66": [0.67, 2.05, 0.47], "O67": [3.79, 1.02, 2.6], "O68": [2.16, 3.25, 2.57], "O69": [5.53, 5.69, 5.39], "O70": [6.78, 8.59, 6.15], "O71": [7.26, 2.95, 7.29], "O72": [5.44, 5.48, 8.54], "O73": [10.68, 2.71, 5.57], "O74": [2.83, 5.16, 8.64], "O75": [0.76, 10.48, 8.8], "O76": [4.45, 2.32, 8.14], "O77": [9.13, 3.31, 9.12], "O78": [7.36, 5.47, 2.64], "O79": [0.46, 0.29, 5.81], "O82": [2.79, 2.15, 5.22], "O83": [5.99, 10.44, 3.69], "O84": [8.62, 7.2, 4.49], "O86": [5.31, 0.14, 6.67], "O89": [5.26, 10.71, 0.2], "Zn91": [10.43, 6.96, 8.06], "Zn92": [1.57, 6.23, 4.63], "Zn93": [0.63, 3.29, 3.68], "Zn96": [5.48, 6.98, 9.83], "Zn97": [4.4, 1.96, 6.28], "Zn98": [8.84, 9.59, 2.4], "Zn99": [1.9, 9.55, 5.21], "Zn100": [7.42, 6.42, 5.77], "Zn101": [6.68, 1.36, 2.94], "Zn102": [1.98, 1.17, 9.83], "Zn103": [4.62, 1.71, 0.86], "Zn104": [6.65, 7.23, 2.18], "C105": [5.15, 5.98, 4.17]}}]}